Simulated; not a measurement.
{"formula": "YAgAl3", "space_group": "I4mm", "property": "orbital make-up of the electronic states", "method": {"name": "r²SCAN, with Löwdin's projections of the states", "program": "our DFT code", "known_error": "In our tests on 61 crystals, our DFT code and VASP agreed within 0.05 eV on a centre and 1 point on a share nine times in ten, but another choice of orbitals often changes a share by 10 to 60% of itself, and typically moves a centre by 0.1 eV, or by 0.3 for an early metal's d and 0.7 for a metal's p."}, "notes": ["Our DFT code projects the states on free atoms' orbitals, made orthogonal by Löwdin's method, and our own script averages over energy, so counts and shares are approximate.", "A shell's centre is the mean energy of the middle 80% of its filled states, over all its element's atoms, and its marks are the means around their 10% and 90% points. Its count includes its share of the bonds, so a formally empty shell has one too.", "Energies are from the Fermi level, and states are counted down to −12 eV, or −17 for Y 4d and Al 3p. A shell may have gaps between its marks, so its centre is a mean and needn't be a level. Weight in a distant band can pull a mark far out, and the centre too.", "Densities of states are of both spins, and are converged to about 5%, except beside narrow peaks and in dips. Those at the Fermi level are averaged over about 0.1 eV, so beside a steep edge they take in its tail.", "The rest of the states lies in shells that aren't named, such as most elements' outer s, or in no orbital, as between the atoms. Most metals' empty p shells aren't projected on, so their neighbours' counts and shares take in part of that weight.", "The d shell of Y is wide enough to take in part of the neighbours' states, so its weight in the filled states and at the Fermi level can be too high."], "caution": "The crystal's structure or ground state is in some doubt; see the notes after the results.", "values": {"filled_shells": {"Y 4d": {"electrons_per_atom": 2.2, "centre_eV": -2.15, "lower_mark_eV": -6.0, "upper_mark_eV": -0.4}, "Ag 4d": {"electrons_per_atom": 9.7, "centre_eV": -6.07, "lower_mark_eV": -6.7, "upper_mark_eV": -5.1}, "Al 3p": {"electrons_per_atom": 2.3, "centre_eV": -3.32, "lower_mark_eV": -7.3, "upper_mark_eV": -0.8}}, "states_at_the_fermi_level_per_eV_per_atom": 0.2, "mean_states_per_eV_per_atom_in_ranges_from_the_fermi_level": {"−1.5 to 0 eV": 0.4, "−0.3 to 0 eV": 0.27, "0 to 0.3 eV": 0.17, "0 to 1.5 eV": 0.35}, "shares_at_the_fermi_level_percent": {"Al 3p": 46, "Y 4d": 39, "Ag 4d": 3, "the rest": 12}, "states_at_the_fermi_level_per_eV_per_atom_of_its_element": {"Y 4d": 0.39, "Ag 4d": 0.029, "Al 3p": 0.15}}, "structure": {"cell": {"a": 4.158, "c": 11.331}, "sites": [["Y", "2a", 0, 0, 0], ["Ag", "2a", 0, 0, 0.3726], ["Al", "2a", 0, 0, 0.5909], ["Al", "4b", 0, 0.5, 0.2369]], "relaxed_in": "r²SCAN", "starting_structure": "a calculated one from the Alexandria database"}, "ground_state": {"method": "r²SCAN", "program": "our DFT code", "energy_above_hull_meV_per_atom": 4, "magnetic_order": "none"}, "notes_on_the_results": {"notes": ["Within 1.5 eV of the Fermi level the density of states, per eV and atom and averaged over about 0.1 eV, is highest (0.64) at +1.20 eV. Within 1.5 eV of the Fermi level it is lowest (0.17) at +0.25 eV.", "The remaining notes are on the crystal's structure and ground state.", "Learned potentials relaxed some other structures of this formula and put them higher, and DFT didn't calculate them, so one may still be lower."]}, "run_times": {"this_property": ["Our DFT code, r²SCAN single point with density of states (5 atoms, 9×9×9 k-mesh, 17×17×17 k-mesh for the density of states): 25 s on 4 vCPUs (AMD EPYC)."]}}